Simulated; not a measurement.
{"formula": "Ca2V3O8", "space_group": "P6_3", "property": "lattice thermal conductivity", "of": {"temperature_K": 300}, "method": {"name": "the phonons' Boltzmann equation with three-phonon, four-phonon and isotope scattering but none by spins, and wave-like tunnelling between branches, on forces from r²SCAN+U", "program": "The DFT code, phono3py 4.13 and FourPhonon 1.3, with our own scripts for the force constants", "known_error": "In our test of r²SCAN near 300 K on 7 crystals with such strongly damped phonons, it was typically a factor of 1.4 from the measured value, and mostly too low. None of those was a metal or a magnet, or held hydrogen."}, "notes": ["The crystal is taken as perfectly ordered, and any mixing of its elements on one kind of site, as in a solid solution, would usually lower the conductivity, and greatly if their masses differ widely.", "The conductivity is a mean over directions, for the perfect lattice as it is at 0 K, whether or not that survives to this temperature.", "The force constants were fitted to the forces in 28 randomly displaced supercells, with Born charges found by perturbation theory with PBEsol+U, on the crystal as relaxed in that, with a U of 2.4 eV on V.", "The strongest bonds set the cubic forces' share, which says little of a loosely held atom.", "The carriers' medians are weighted by the heat that each mode carries, and that of the free path needn't be the product of the other two. These medians follow whichever modes still carry the heat, so more scattering can raise them.", "Branches are counted from the lowest at each wavevector.", "The phonons' mesh has 245 wavevectors, and a listed mode's share of the heat is that of all its equivalent wavevectors together. The modes nearest Γ also stand for the longer waves that the mesh misses, so their shares, and those of the lowest frequencies, depend on the mesh.", "Tunnelling between branches is in the conductivity, and is left out of the shares of the heat and of the medians.", "An element's sites are numbered in the order in which the structure lists them.", "The heat capacity and the diffusivity too are the vibrations' alone.", "Wavevectors q are in the reciprocal axes of the conventional cell.", "The remaining notes are on the crystal's structure and ground state.", "r²SCAN+U can choose the wrong magnetic order, or give one to a crystal that really has none.", "A U can give moments to a compound with one d electron that really has none, as it does the metal SrVO₃, and VO₂, whose ions really pair."], "caution": "Some of these results are doubtful; see the notes after them.", "values": {"conductivity_W_per_m_K": 3.0, "conductivity_by_axis_W_per_m_K": {"a": 3.3, "b": 3.3, "c": 2.3}, "isotopically_pure_conductivity_W_per_m_K": 3.0, "conductivity_in_100_nm_grains_W_per_m_K": 2.6, "conductivity_by_axis_within_one_100_nm_grain_W_per_m_K": {"a": 3.0, "b": 3.0, "c": 1.9}, "frequency_below_which_heat_is_carried_in_100_nm_grains_cm-1": {"50%": 72, "90%": 190}, "percent_of_heat_by_the_lowest_three_branches_in_100_nm_grains": 60, "lattice_thermal_diffusivity_mm2_per_s": 1.2, "isochoric_heat_capacity_MJ_per_m3_K": 2.54, "heat_carriers": {"median_free_path_nm": 13, "median_speed_km_per_s": 2.9, "median_lifetime_ps": 3.5, "percent_of_heat_capacity_that_carries_half_the_heat": 1.1}, "frequency_below_which_heat_is_carried_cm-1": {"50%": 69, "90%": 172}, "percent_of_heat_by_frequency_cm-1": {"0 to 25": 5, "25 to 50": 22, "50 to 75": 33, "75 to 100": 19, "100 to 125": 4, "125 to 150": 4, "150 to 175": 3, "175 to 200": 2, "200 to 225": 2, "225 to 250": 1, "over 250": 4}, "percent_of_heat_by_branch": {"1": 22, "2": 24, "3": 17, "4": 12, "5": 7, "6": 1, "7 to 78": 16}, "modes_that_carry_the_most_heat": [{"branch": 2, "at": "q = (1/7, 0, 1/5)", "equivalent_wavevectors": 12, "frequency_cm-1": 37, "speed_km_per_s": 3.8, "lifetime_ps": 10, "percent_of_heat": 7.0}, {"branch": 3, "at": "q = (1/7, 0, 0)", "equivalent_wavevectors": 6, "frequency_cm-1": 66, "speed_km_per_s": 6.9, "lifetime_ps": 4.8, "percent_of_heat": 6.7}, {"branch": 4, "at": "q = (1/7, 0, 1/5)", "equivalent_wavevectors": 12, "frequency_cm-1": 73, "speed_km_per_s": 6.3, "lifetime_ps": 3.1, "percent_of_heat": 6.0}, {"branch": 3, "at": "q = (0, 0, 1/5)", "equivalent_wavevectors": 2, "frequency_cm-1": 43, "speed_km_per_s": 6.6, "lifetime_ps": 13, "percent_of_heat": 3.8}, {"branch": 1, "at": "q = (1/7, 0, 0)", "equivalent_wavevectors": 6, "frequency_cm-1": 20, "speed_km_per_s": 2.8, "lifetime_ps": 16, "percent_of_heat": 3.7}, {"branch": 1, "at": "q = (1/7, 0, 1/5)", "equivalent_wavevectors": 12, "frequency_cm-1": 32, "speed_km_per_s": 2.8, "lifetime_ps": 8.2, "percent_of_heat": 3.3}, {"branch": 3, "at": "q = (1/7, 0, 2/5)", "equivalent_wavevectors": 12, "frequency_cm-1": 57, "speed_km_per_s": 3.6, "lifetime_ps": 5.5, "percent_of_heat": 2.6}, {"branch": 2, "at": "q = (1/7, 1/7, 1/5)", "equivalent_wavevectors": 12, "frequency_cm-1": 59, "speed_km_per_s": 3.5, "lifetime_ps": 4.5, "percent_of_heat": 2.2}], "heat_capacity_weighted_anharmonic_linewidth_percent_of_frequency": 5.0, "cubic_forces_at_classical_thermal_displacements_percent_of_harmonic": 16, "four_phonon_percent_of_heat_carrying_phonons_scattering": 8, "tunnelling_percent_of_conductivity": 29}, "structure": {"cell": {"a": 5.962, "c": 10.506}, "sites": [["Ca", "2b", "1/3", "2/3", 0], ["Ca", "2b", "1/3", "2/3", 0.4158], ["V", "6c", 0.1484, 0.3265, 0.6904], ["O", "2a", 0, 0, 0.091], ["O", "2b", "1/3", "2/3", 0.7876], ["O", "6c", 0.0429, 0.5347, 0.589], ["O", "6c", 0.137, 0.8284, 0.2832]], "relaxed_in": "r²SCAN+U (U = 1 eV on V)", "starting_structure": "a calculated one from the Alexandria database"}, "ground_state": {"method": "r²SCAN+U", "program": "dft", "energy_above_hull_meV_per_atom": 129, "magnetic_order": "antiferromagnetic"}, "notes_on_the_results": {"notes": ["The forces are those of the antiferromagnetic state that was calculated, at 0 K. Its spins or orbitals then have less symmetry than the crystal, so the fit averages the force constants over their domains, and misses the harmonic forces by 0.2%. Heat that the spins carry is left out, and so is their scattering of phonons. That scattering would lower the lattice's part, above all where the spins are disordered. In our test at 300 K, MnF₂, MnO and MnTe, and NiO and Fe₂O₃ with a U, came out at 0.7 to 1.4 times their measured conductivities, but Cr₂O₃ at 3.4 times.", "The conductivity would be 6% higher without four-phonon scattering, and 1% lower in the relaxation-time approximation.", "Our own correction for the longest sound waves, which phono3py's mesh samples poorly, gives 10% of the conductivity.", "The grains' walls are taken to scatter every phonon. The conductivity in grains includes 0.87 W/(m K) of tunnelling, which was calculated again with the walls' scattering added to the modes' widths. The values by axis within one grain include tunnelling.", "Tunnelling isn't calculated again for the mean values without four-phonon scattering and with one isotope of each element, but is held at 0.86 W/(m K).", "By the fitted force constants, the lowest optical mode at Γ is 57 cm⁻¹, moving the atoms mostly perpendicular to c, with 59% of its kinetic energy on V and 31% on O; and the lowest mode of the waves that double the cell, at A, is 33 cm⁻¹, moving the atoms mostly perpendicular to c, with 54% of its kinetic energy on V, 29% on O (10% on O3) and 17% on Ca. Under 40 cm⁻¹ the fit can be off by tens of cm⁻¹, and can hide a weak instability. A mode can be low because its atoms are heavy, so these shares needn't show which atom is held most loosely.", "At 300 K its phonons are strongly damped. Heat then also shifts their frequencies, which is left out, and can change the value by a third or more.", "A separate calculation of its harmonic spectrum, by frozen waves, found no imaginary mode at its own wavevectors.", "The remaining notes are on the crystal's structure and ground state.", "Another structure of this formula, one from the Materials Project in space group C2/m, lies 106 meV per atom below the crystal."]}, "run_times": {"this_property": ["Drawing of randomly displaced supercells: 4 s on 4 vCPUs (AMD EPYC).", "r²SCAN+U single point, 32 runs (spin-polarised): from 93 s (156 atoms, 4 k-points) to 20 min (260 atoms, 9 k-points) on 16 vCPUs (AMD EPYC), summing to 2.9 h.", "PBEsol+U single point, 3 runs (52 atoms, spin-polarised): from 22 s (16 k-points) to 56 s (60 k-points) on 16 vCPUs (AMD EPYC), summing to 1.7 min.", "PBEsol+U search for the lowest filling of the orbitals (52 atoms, 4 k-points, spin-polarised, light settings): 3.8 min on 4 vCPUs (AMD EPYC).", "PBEsol+U relaxation (52 atoms, 16 k-points, spin-polarised, 7 steps): 58 s on 16 vCPUs (AMD EPYC).", "PBEsol+U single point with band energies, 2 runs (52 atoms, 60 k-points, spin-polarised): 89 s (bands at 20 k-points) and 3.0 min (bands at 69 k-points) on 16 vCPUs (AMD EPYC).", "PBEsol+U DFPT permittivity and Born charges with their ground state (52 atoms, 45 k-points, further k-points of its own for the field's response, spin-polarised): 10 min on 16 vCPUs (AMD EPYC).", "phono3py and FourPhonon, phonon Boltzmann transport with three-phonon scattering and randomly sampled four-phonon processes, after a fit of force constants to given forces (26 atoms, 245 three-phonon q-points): 8.2 min on 16 vCPUs (AMD EPYC).", "Together these used 53 vCPU-hours."]}}